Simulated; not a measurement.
{"formula": "C12H6KN4O2S", "space_group": "P2_1/m", "property": "orbital make-up of the electronic states", "method": {"name": "r²SCAN+rVV10, with Löwdin's projections of the states", "program": "our DFT code", "known_error": "In our tests on 61 crystals, our DFT code and VASP agreed within 0.05 eV on a centre and 1 point on a share nine times in ten, but another choice of orbitals often changes a share by 10 to 60% of itself, and typically moves a centre by 0.1 eV, or by 0.3 for an early metal's d and 0.7 for a metal's p."}, "notes": ["Our DFT code projects the states on free atoms' orbitals, made orthogonal by Löwdin's method, and our own script averages over energy, so counts and shares are approximate.", "A shell's centre is the mean energy of the middle 80% of its filled states, over all its element's atoms, and its marks are the means around their 10% and 90% points. Its count includes its share of the bonds, so a formally empty shell has one too.", "Energies are from the valence-band top, and states are counted down to −12 eV, or −17 for K 3p. A shell may have gaps between its marks, so its centre is a mean and needn't be a level. Weight in a distant band can pull a mark far out, and the centre too.", "The shares of the highest filled and the lowest empty state are means over any states that are degenerate with them. Those within 0.3 eV can differ, since a flatter band nearby can outweigh that state.", "The rest of the states lies in shells that aren't named, such as most elements' outer s, or in no orbital, as between the atoms. Most metals' empty p shells aren't projected on, so their neighbours' counts and shares take in part of that weight.", "The remaining notes are on the crystal's structure and ground state.", "r²SCAN+rVV10 can choose the wrong magnetic order, or give one to a crystal that really has none."], "caution": "Some of these results are doubtful; see the notes after them.", "values": {"filled_shells": {"K 3p": {"electrons_per_atom": 6.0, "centre_eV": -12.98, "lower_mark_eV": -13.0, "upper_mark_eV": -12.8}, "C 2p": {"electrons_per_atom": 2.5, "centre_eV": -6.0, "lower_mark_eV": -9.8, "upper_mark_eV": -2.4}, "O 2p": {"electrons_per_atom": 4.8, "centre_eV": -4.85, "lower_mark_eV": -8.0, "upper_mark_eV": -2.9}, "N 2p": {"electrons_per_atom": 3.5, "centre_eV": -4.29, "lower_mark_eV": -8.9, "upper_mark_eV": -2.0}, "H 1s": {"electrons_per_atom": 0.6, "centre_eV": -6.83, "lower_mark_eV": -10.0, "upper_mark_eV": -4.4}, "S 3p": {"electrons_per_atom": 1.4, "centre_eV": -8.16, "lower_mark_eV": -10.5, "upper_mark_eV": -4.8}}, "shares_within_0.3_eV_of_the_valence_band_top_percent": {"C 2p": 53, "N 2p": 33, "O 2p": 8, "S 3p": 2, "the rest": 3}, "shares_within_0.3_eV_of_the_conduction_band_bottom_percent": {"C 2p": 56, "N 2p": 30, "O 2p": 7, "S 3p": 3, "the rest": 3}, "shares_of_the_highest_filled_state_percent": {"C 2p": 59, "N 2p": 29, "O 2p": 7, "S 3p": 2, "the rest": 3}, "shares_of_the_lowest_empty_state_percent": {"C 2p": 56, "N 2p": 30, "O 2p": 7, "S 3p": 3, "the rest": 4}}, "structure": {"cell": {"a": 9.536, "b": 6.463, "c": 9.754, "beta": 108.87}, "sites": [["K", "2e", 0.1414, 0.25, 0.1311], ["C", "2e", 0.2419, 0.25, 0.53], ["C", "2e", 0.3177, 0.25, 0.6791], ["C", "2e", 0.458, 0.25, 0.4734], ["C", "2e", 0.4701, 0.25, 0.7252], ["C", "2e", 0.5114, 0.25, 0.1214], ["C", "2e", 0.5313, 0.25, 0.3625], ["C", "2e", 0.5439, 0.25, 0.6221], ["C", "2e", 0.6648, 0.25, 0.1506], ["C", "2e", 0.688, 0.25, 0.4029], ["C", "2e", 0.7018, 0.25, 0.6625], ["C", "2e", 0.7538, 0.25, 0.2936], ["C", "2e", 0.7738, 0.25, 0.5532], ["O", "4f", 0.0421, 0.0634, 0.8456], ["N", "2e", 0.309, 0.25, 0.4298], ["N", "2e", 0.4461, 0.25, 0.2229], ["N", "2e", 0.7954, 0.25, 0.7985], ["N", "2e", 0.9214, 0.25, 0.6052], ["H", "2e", 0.1217, 0.25, 0.492], ["H", "2e", 0.2558, 0.25, 0.7546], ["H", "2e", 0.4367, 0.25, 0.0101], ["H", "2e", 0.5358, 0.25, 0.8387], ["H", "2e", 0.7127, 0.25, 0.0638], ["H", "2e", 0.8734, 0.25, 0.3229], ["S", "2e", 0.9616, 0.25, 0.7813]], "relaxed_in": "r²SCAN+rVV10", "starting_structure": "a measured one from the Crystallography Open Database"}, "ground_state": {"method": "r²SCAN+rVV10", "program": "our DFT code", "energy_above_hull_meV_per_atom": 251, "magnetic_order": "antiferromagnetic"}, "notes_on_the_results": {"notes": ["What a shell has below the lowest energy that is counted, as in the 2s bands of N, O and F, is left out, so its count can be short. That limit may run through a band here, so the marks and centres of S 3p may depend on it.", "The highest energy at which K 3p holds most of the states is −12.85 eV, with no empty range between that and the next filled states.", "The remaining notes are on the crystal's structure and ground state.", "Each spin is spread over several atoms or lies between them. The spin density's absolute value adds up to 1.32 μB per formula unit, and the moments within atomic spheres, without their signs, to 0.48. The state that counts as parallel spins has a net moment of 1.00 μB per formula unit, though part of that state's own spin density is opposed, so that its absolute value adds up to 1.33.", "Where a spin is spread over several atoms, as here, the gap in r²SCAN+rVV10 was typically about half of HSE06's in our tests."]}, "run_times": {"this_property": ["Our DFT code, r²SCAN+rVV10 single point with density of states (104 atoms, 45 k-points, 162-point k-mesh for the density of states, spin-polarised): 10 min on 16 vCPUs (Intel Xeon)."]}}